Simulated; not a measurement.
{"formula": "Li4Pu3AsS8", "space_group": "R-3m", "property": "band gap", "method": {"name": "HSE06, without phonons or spin–orbit coupling", "program": "dft", "known_error": "We have no test on such magnets, and in our tests on four magnetic dioxides of actinides HSE06 missed the measured gap by 0.3 eV on average."}, "notes": ["Whether the gap is direct is left open, since the calculated cell is nearly 4 copies of a smaller one, whose bands it folds together.", "Spin–orbit coupling, which is left out, splits a partly filled f shell, and may change this gap markedly.", "The remaining notes are on the crystal's structure and ground state.", "A partly filled 5f shell has several states in r²SCAN, and a calculation can end in one that is up to 0.1 eV per atom above the lowest, with another gap and another ranking of the magnetic orders.", "r²SCAN puts the filled 5f levels of plutonium too high and the empty ones too low, so the real gap may be much wider than r²SCAN's.", "r²SCAN can choose the wrong magnetic order, or give one to a crystal that really has none."], "caution": "The crystal's structure or ground state is in some doubt; see the notes after the results.", "structure": {"cell": {"a": 7.891, "c": 18.364}, "sites": [["Li", "3a", 0, 0, 0], ["Li", "9e", 0.5, 0, 0], ["Pu", "9d", 0.5, 0, 0.5], ["As", "3b", 0, 0, 0.5], ["S", "6c", 0, 0, 0.2518], ["S", "18h", 0.1583, 0.8417, 0.5822]], "relaxed_in": "r²SCAN", "starting_structure": "a calculated one from the Alexandria database"}, "values": {"band_gap_eV": 1.98, "gap_type": null, "least_direct_gap_eV": null, "band_gap_with_spin_orbit_eV": null}, "ground_state": {"method": "r²SCAN", "program": "dft", "energy_above_hull_meV_per_atom": 56, "band_gap_eV": 0.76, "band_gap_with_spin_orbit_eV": 0.59, "magnetic_order": "ferromagnetic", "kind_of_order_is_decided_in_this_method": false}, "notes_on_the_results": {"notes": ["HSE06 with spin–orbit coupling isn't set up here for magnets. The change that the coupling makes in r²SCAN would leave a gap of 1.81 eV, but what it does to this partly filled shell there needn't hold in HSE06.", "The remaining notes are on the crystal's structure and ground state.", "The ground state's moments on plutonium are the spins alone, without the orbital moments that spin–orbit coupling brings. The real moments on plutonium, and their order, may be quite different, or they may vanish.", "The magnetic order is undecided, since the lowest states are too close to rank with confidence."]}, "run_times": {"this_property": ["HSE06 single point with band energies, 2 runs (16 atoms, 3×3×3 k-mesh, bands at 6 k-points, spin-polarised): 4.5 to 4.8 min each on 16 vCPUs (Intel Xeon).", "PBEsol+U single point, 2 runs (16 atoms, 2×2×2 k-mesh, spin-polarised): 17 to 42 s each on 4 vCPUs (Intel Xeon).", "PBEsol+U search for the lowest filling of the orbitals (16 atoms, 2×2×2 k-mesh, spin-polarised, light settings): 86 s on 4 vCPUs (Intel Xeon).", "Together these used 2.6 vCPU-hours."]}}